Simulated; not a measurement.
{"formula": "FeRu3", "space_group": "Pmm2", "property": "magnetocrystalline anisotropy and orbital moments", "method": {"name": "r²SCAN with spin–orbit coupling, in the projected form, by second variation, summed by tetrahedra", "program": "dft", "known_error": "On 20 ferromagnetic metals in our tests, given their measured structures and orders, it had the measured easy direction for 16 and the anisotropy constant within a factor of two for 10, but another order can reverse its sign. r²SCAN has no unique form for spins that can tilt. On 60 random magnets with small cells, in the DFT code but with smearing, older PAW data and coarser k-meshes, the spin–orbit part in its multicollinear form, which we trust less, differed from the projected form's by a median of 21%, and had the other sign for 6. In the projected form, second variation came within 10% of self-consistent runs for 56 of the 58 of those that had both."}, "notes": ["The anisotropy is for 0 K, and includes the dipolar energy. We haven't tested the orbital moments against measurements.", "An element's sites are numbered as they come in the structure.", "The remaining notes are on the crystal's structure and ground state.", "r²SCAN puts the magnetic metals Cr, Fe and Co too low in energy beside many of their compounds, so one that has been made can seem unstable, most of all where that element is among its competing phases.", "r²SCAN can give a metal moments that are too large, or that the real one lacks, and can choose the wrong order."], "values": {"anisotropy_constant_MJ_per_m3": 0.54, "anisotropy_energy_meV_per_magnetic_atom": 0.18, "easy_axis": "c", "hard_axis": "a", "direction_is_clear_of_the_k_point_error": true, "orbital_moments_μB": {"spins along c": {"Fe": 0.06, "Ru1": 0.008}, "spins along b": {"Fe": 0.068, "Ru1": 0.013}}}, "structure": {"cell": {"a": 2.709, "b": 4.218, "c": 4.599}, "sites": [["Fe", "1a", 0, 0, 0], ["Ru", "1b", 0, 0.5, 0.3378], ["Ru", "1c", 0.5, 0, 0.507], ["Ru", "1d", 0.5, 0.5, 0.8481]], "relaxed_in": "r²SCAN", "starting_structure": "a calculated one from the Alexandria database"}, "ground_state": {"method": "r²SCAN", "program": "dft", "energy_above_hull_meV_per_atom": 78, "magnetic_order": "antiferromagnetic"}, "notes_on_the_results": {"notes": ["In the calculated order, spins are opposed in all of the Fe–Fe pairs at 2.71 Å. The real crystal's pattern can be another.", "Spin–orbit coupling is added to the collinear state by second variation. In r²SCAN the spin moments within atomic spheres are Fe ±2.81, Ru1 ±0.13 μB.", "The easiest direction is c. Spins along b cost 0.176 meV per magnetic atom more, and along a, the hardest, 0.499. The barrier between the first two is K = 0.54 MJ/m³, to within about 0.05 from the k-points and how they are summed.", "In meV per magnetic atom, the energy along b less that along c is made of +0.167 from spin–orbit coupling in second variation with smearing, +0.007 from removing the smearing and +0.001 from the dipolar fields between the atoms (without a sample's shape). Half the change in each element's spin–orbit energy is Fe −0.069, Ru +0.213. That splits what two elements cause together equally between them, and would add up to the first part if second order were exact.", "Orbital moments are means over a site's atoms, projected on orthogonalised (Löwdin) atomic orbitals, in second variation, and positive where parallel to the atom's spin.", "The dipolar part is summed over the spin density of the run without spin–orbit coupling. It leaves out each atom's field on itself, taking an atom to be all the points that lie nearest to it.", "In its projected form, r²SCAN sees the spin density only along the direction that is being tested, so a tilt of the spins away from that direction has no exchange field.", "The finest k-mesh has 3,456 points. The directions' energies are summed on it by tetrahedra, which have no smearing but converge more slowly with the k-mesh. The density, the spin and orbital moments and the elements' shares have a Gaussian smearing of 0.1 eV. The PAW data and the cutoff, of 561 eV, are the defaults of the DFT code."]}, "run_times": {"this_property": ["r²SCAN single point (8 atoms, 432 k-points, spin-polarised): 37 s on 4 vCPUs (Intel Xeon).", "NumPy and SciPy, dipolar sum over the spin density: 4 s on 4 vCPUs (Intel Xeon).", "r²SCAN single point with force-theorem magnetic anisotropy, continued from the converged state (8 atoms, 432 k-points, 3,456-point k-mesh for the non-self-consistent bands, spin-polarised): 8.1 min on 4 vCPUs (Intel Xeon).", "Together these used 35 vCPU-minutes."]}}